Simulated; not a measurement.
{"formula": "Ca4Ru", "space_group": "Ibam", "property": "one free layer's structure and bands, and the energy to peel it off the crystal", "method": {"name": "r²SCAN+rVV10", "program": "dft", "known_error": "In our tests its exfoliation energies lay within the wide scatter of measurements for three crystals and 35% under the one measurement for a fourth, and of gapless layers only graphene has been compared, whose work function it put 0.3 eV too low."}, "notes": ["Energies are for each Å² that the layer has in the crystal.", "The layer's values leave out spin–orbit coupling.", "The layer was relaxed with about 14 Å of vacuum between its images, keeping its symmetry, and wasn't tested for distortions or unstable vibrations. Its cell is converged to about 0.3% by its stress, with any steps made between relaxations in fixed cells.", "The space group and the ground state are the bulk crystal's, as are the sizes of the errors in the later notes, though their warnings about the method hold for the layer too."], "caution": "Some of these results are doubtful; see the notes after them.", "values": {"exfoliation_energy_meV_per_Å2": 52.1, "exfoliation_energy_meV_per_atom": 244, "layer_band_gap_eV": 0.0, "layer_states_at_fermi_level_per_eV_per_atom": 0.91, "layer_work_function_eV": 2.76, "layer_magnetic_order": "none", "layer_thickness_between_outermost_nuclei_Å": 4.26, "layer_strain_when_freed_percent": {"least": 1.6, "greatest": 2.4}, "layer_spacing_in_the_crystal_Å": 7.16, "shortest_contact_between_layers_Å": 3.89}, "structure": {"free_layer": {"layer_group_in_its_standard_setting": "pmaa", "cell": {"a": 6.626, "b": 7.364, "gamma": 90.0}, "columns": ["element", "x", "y", "height_Å"], "atoms": [["Ca", 0.0, 0.1424, -2.129], ["Ca", 0.5, 0.8576, -2.129], ["Ca", 0.0, 0.702, -1.047], ["Ca", 0.5, 0.298, -1.047], ["Ca", 0.0, 0.298, 1.047], ["Ca", 0.5, 0.702, 1.047], ["Ca", 0.0, 0.8576, 2.129], ["Ca", 0.5, 0.1424, 2.129], ["Ru", 0.25, 0.0, 0.0], ["Ru", 0.75, 0.0, 0.0]], "relaxed_in": "r²SCAN+rVV10"}, "bulk_crystal": {"cell": {"a": 7.249, "b": 14.322, "c": 6.469}, "sites": [["Ca", "8j", 0.1421, 0.1583, 0], ["Ca", "8j", 0.2024, 0.4279, 0], ["Ru", "4a", 0, 0, 0.25]], "relaxed_in": "r²SCAN+rVV10", "starting_structure": "a calculated one from the Alexandria database"}}, "ground_state": {"method": "r²SCAN+rVV10", "program": "dft", "energy_above_hull_meV_per_atom": 100, "magnetic_order": "none"}, "notes_on_the_results": {"notes": ["Those differ slightly, which adds to the error of any difference between the runs, and can by itself fail a check.", "The shortest contact between the crystal's layers is Ca–Ca, which may be partly a chemical bond, unlike those in the van der Waals crystals of our tests."]}, "run_times": {"this_property": ["r²SCAN+rVV10 single point, 25 runs (10 atoms, 720 k-points): 27 to 87 s each on 16 vCPUs, summing to 24 min.", "r²SCAN+rVV10 single point, 4 runs (10 atoms, 72 k-points, cell with vacuum): from 34 s to 15 min (spin-polarised) on 16 vCPUs (Intel Xeon), summing to 28 min.", "r²SCAN+rVV10 relaxation in a fixed cell, 5 runs (10 atoms, 72 k-points, cell with vacuum): from 49 s (4 steps) to 2.9 min (3 steps) on 16 vCPUs, summing to 9.3 min.", "r²SCAN+rVV10 single point with band energies (10 atoms, 72 k-points, bands at 84 k-points, cell with vacuum): 81 s on 16 vCPUs (Intel Xeon).", "Together these used 17 vCPU-hours."]}}